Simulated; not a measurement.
{"what": "Modifying a surface, as before an etch: added S, on bare Ru(0001)", "coverage": "1 S atom in the cell, which is 1.3 per nm², or 1/12 for each (1×1) cell of the unreconstructed face", "series": "The coverage changes, through 1, 3, 4, 6, 9 and 12 in the cell.", "method": "Plane-wave PAW DFT in our DFT code, with a smooth cutoff centred on 570 eV, a shifted 4×4 mesh, a dipole correction, and Gaussian smearing of 0.2 eV, extrapolated to zero. Slabs and gases were relaxed in r²SCAN+rVV10. RPBE and rev-vdW-DF2 are single points on the r²SCAN+rVV10 structures and lattice, and of those only rev-vdW-DF2 has dispersion. The cell keeps the untreated lattice, so a modified layer can be strained. Energies have no zero-point, thermal or spin–orbit terms, and none is a barrier. Each slab's energy had a search for lower electronic states, spin-polarised ones included. Each gas is the lowest of a few shapes, in each functional's own lowest spin, which needn't be the measured ground state.", "starting_surface": "Ru₆₀, over 75.6 Å². The slab was cut from the bulk crystal, with 5 atomic layers. The lowest 2 are held at the bulk's places.", "search": "Basin hopping with short anneals, on the learned potentials PET-MAD-XS and PET-MAD-S (1.6), which have no spin, tried 6,657 structures, with the added atoms on the surface, in its bonds and beneath it. The lowest structures with other added elements were also tried here, first on a learned potential. The surface's own atoms could move, but none was added or lost. A structure didn't count if a molecule had come off, if two like added atoms had bonded, if one lay among the held atoms, or if it stood over 6 Å above the starting top. DFT calculated 2 of them and relaxed 1, with PET-MAD-S choosing the optimiser's steps. DFT ranked them without spin, apart from the few that had a search for lower states. The lowest in this cell needn't be the real surface's form, nor one that it can reach.", "known_errors": "This kind's check against measurements passed for structures, and missed for energies and levels. In r²SCAN+rVV10, 25 bond lengths of adatoms on metals, Si and Ge were off by a mean 1.3% (0.03 Å), and the commonest site was right in all 30 layers, though for I on Ni(100) the lowest structure was a rebuilt one, and not the measured overlayer. It overbound H, O, Cl and I on metals by a mean 12% of the bond to the free atom (0.41 eV in 14 cases, against a mark of 8%), and by 28% in the four with a halogen. On those 14, rev-vdW-DF2 erred by 12% and RPBE by 5%. They take the lowest calculated coverage, which can be below the measured one. In r²SCAN+rVV10, eight changes of a work function, ionisation energy or electron affinity were off by a mean 38% (0.51 eV, against a mark of 25%), and 11 of 12 measured signs were right. The largest error was 87% (2.6 eV), for O on diamond, where the search found a rebuilt layer that the real surface needn't have. Against nine measured enthalpies of reactions among main-group gases, the bare electronic energies were off by a mean 2% (0.16 eV) in r²SCAN+rVV10, 8% in RPBE, 5% in rev-vdW-DF2 and 2% in HSE06. Against four of tungsten's fluorides, which also lack spin–orbit coupling, r²SCAN+rVV10 overbound by a mean 7% (0.9 eV). Removal energies haven't been checked against measurements, and aren't etch rates. They can jump by several eV between coverages, with how well the hole heals. Of about 1,600 whose remaining atoms another calculation also reached, a fifth were over 10% lower with the rest in its lowest known form. RPBE's removal energies can be far below the others'. In one test each on Si, TiN and HfO₂, relaxing the slabs in RPBE at its own volume raised them by 1, 5 and 19% (up to 0.65 eV), which closed under a fifth of that difference. A second search, twice as hard and from another seed, ended over 0.05 eV a cell above or below the first in 3 of 78 plain overlayers, and in 33 of 76 rebuilt layers. Those 33 differed by a median 3% of the mean reaction energy (0.04 eV), and four by over 10%. On the same structures and one k-point, VASP differed from our DFT code by a mean 0.7% in both 173 reaction energies (0.01 eV) and 100 removal energies (0.03 eV). We relaxed two coverages of N on this face again in r²SCAN+rVV10, on a slab with two more free layers. That raised their mean energies from N₂ by 7 and 18% (0.10 and 0.03 eV), and moved their changes of the work function by under 10%.", "lowest_structure_in_r²SCAN+rVV10": "The added atoms lie on the surface, and break none of its back bonds.", "reaction_energies_eV (negative is downhill)": [{"reaction": "1/2 S₂(g) → S(surface)", "mean_from_the_starting_surface": {"r²SCAN+rVV10": -3.71, "RPBE": -2.93, "rev-vdW-DF2": -3.48}, "methods_on_its_sign": "they agree"}, {"reaction": "S(g) → S(surface)", "mean_from_the_starting_surface": {"r²SCAN+rVV10": -6.14, "RPBE": -5.27, "rev-vdW-DF2": -5.95}, "methods_on_its_sign": "they agree"}, {"reaction": "H₂S(g) → S(surface) + H₂(g)", "mean_from_the_starting_surface": {"r²SCAN+rVV10": -2.9, "RPBE": -2.16, "rev-vdW-DF2": -2.72}, "methods_on_its_sign": "they agree"}], "taking_off_an_atom": {"about": "The energy to take one atom of the surface into the gas, alone or with ligands from within 5 Å. PET-MAD-S ranked up to 12 unlike atoms that have enough within that reach, mostly with only their own and the nearest others, and DFT relaxed what the easiest of those left behind. That had no further search, so each value is an upper bound on its reaction's energy in this cell. A lone atom was taken from a modified site. Bonds and moves are net changes, since a like atom can drop into the hole. Only these products were tried.", "from_this_surface": [{"leaves_as": "Ru(g)", "its_unpaired_electrons_in_r²SCAN+rVV10": 4, "energy_eV": {"r²SCAN+rVV10": 8.68, "RPBE": 7.72, "rev-vdW-DF2": 9.04}, "methods_on_the_sign": "they agree", "bonds_cut": {"Ru–Ru": 9, "Ru–S": 1}, "atoms_tried": 1, "largest_move_of_the_rest_Å": 0.37}], "from_the_starting_surface": [{"leaves_as": "Ru(g)", "its_unpaired_electrons_in_r²SCAN+rVV10": 4, "energy_eV": {"r²SCAN+rVV10": 8.33, "RPBE": 7.4, "rev-vdW-DF2": 8.71}, "methods_on_the_sign": "they agree", "bonds_cut": {"Ru–Ru": 9}, "atoms_tried": 1, "largest_move_of_the_rest_Å": 0.05}]}, "the_modified_layer": {"about": "All in r²SCAN+rVV10, as means over each group. For the surface's own atoms, two numbers are the values before and after the modification. Bonds are judged by distance. A back bond joins two of the starting surface's atoms, other than H and terminal groups, and counts as broken once it's 25% longer or another atom has gone into it. ICOHP (more negative for a stronger covalent bond, and not a bond energy) and the bond order ICOBI come from our DFT code's own, still provisional projection, and compare only between bonds of the same elements. Bader's charges are left out where their basins are in doubt. Löwdin's depend on the projection, and show only trends.", "added_atoms": [{"atoms": "1 S, bonded to 3 Ru, in an hcp hollow", "height_over_those_Å": 1.58, "Bader_charge_e": -0.51, "Löwdin_charge_e": -0.19, "S–Ru": {"length_Å": 2.296, "ICOHP_eV": -3.42, "ICOBI": 0.56}}], "lowest_and_highest_added_atom_over_the_starting_top_Å": [1.64, 1.64], "mean_distance_to_the_nearest_like_added_atom_Å": {"S": 9.34}, "the_surface's_atoms": [{"atoms": "3 Ru, bonded to 1 S of the added atoms", "rise_Å": 0.07, "Bader_charge_e": [-0.06, 0.08], "change_of_Löwdin_charge_e": 0.06, "back_bonds_an_atom": {"before": 9.0, "kept": 9.0}, "kept_back_bonds": {"to": "Ru", "length_Å": [2.656, 2.704], "ICOHP_eV": [-1.57, -1.41], "ICOBI": [0.358, 0.313]}}], "broken_back_bonds_in_the_cell": 0}, "levels_eV": {"work_function_before_and_after": {"r²SCAN+rVV10": [5.08, 5.13], "RPBE": [4.8, 4.86], "rev-vdW-DF2": [5.23, 5.25]}, "its_change": {"r²SCAN+rVV10": 0.05, "RPBE": 0.06, "rev-vdW-DF2": 0.02}}, "other_structures": {"others_that_r²SCAN+rVV10_relaxed_to_within_0.01_to_0.2_eV_a_cell": 0}, "structure": {"about": "Relaxed in r²SCAN+rVV10, in Cartesian Å, and without its 36 deepest atoms.", "cell": [[9.343, 0.0, 0.0], [-4.671, 8.091, 0.0], [0.0, 0.0, 28.0]], "added": ["S 6.23 2.70 12.09"], "others": ["Ru -1.44 2.70 10.51", "Ru 5.39 4.14 10.51", "Ru 5.40 1.25 10.51", "Ru 0.76 6.76 10.45", "Ru -1.54 8.09 10.45", "Ru 0.78 4.03 10.45", "Ru 5.44 6.73 10.45", "Ru 0.77 1.37 10.45", "Ru 3.13 5.40 10.45", "Ru 3.07 2.70 10.43", "Ru 3.14 8.05 10.43", "Ru -1.53 5.43 10.43", "Ru 3.90 1.35 8.40", "Ru -0.78 4.04 8.40", "Ru 6.22 0.00 8.40", "Ru 6.22 5.39 8.40", "Ru -0.78 1.35 8.40", "Ru 3.90 4.05 8.40", "Ru 1.56 5.39 8.39", "Ru 1.56 0.00 8.39", "Ru -0.78 6.75 8.39", "Ru 1.55 2.70 8.39", "Ru 3.89 6.74 8.39", "Ru 6.23 2.70 8.37"]}, "run_times": ["r²SCAN+rVV10 relaxation of the starting surface in our DFT code, with other functionals' single points (60 atoms): 1,466 s on 16 vCPUs (AMD EPYC).", "r²SCAN+rVV10 relaxations of a gas in our DFT code, with other functionals' single points, 5 runs (1 to 3 atoms): 29 to 671 s each on 8 vCPUs (AMD EPYC).", "relaxations with the treatment undone, on the learned potential PET-MAD-S (1.6): 20 s on 32 vCPUs (Intel Xeon).", "r²SCAN+rVV10 relaxations of the surfaces that products leave behind, in our DFT code, with other functionals' single points, 2 runs (59 to 60 atoms): 719 to 1,694 s each on 32 vCPUs (AMD EPYC, Intel Xeon).", "basin hopping on the learned potentials PET-MAD-XS and PET-MAD-S (1.6), 2 runs (61 atoms): 382 to 531 s each on 16 vCPUs (AMD EPYC, Intel Xeon).", "r²SCAN+rVV10 relaxations of a coverage's candidates in our DFT code, with other functionals' single points (61 atoms): 1,113 s on 32 vCPUs (AMD EPYC).", "relaxations with a learned potential, and not DFT (61 atoms): 1 s on one shared H100."]}